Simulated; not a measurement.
{"formula": "Ca3Fe2(SeO3)6", "space_group": "R-3c", "property": "band gap", "method": {"name": "HSE06, without phonons or spin–orbit coupling", "program": "dft", "known_error": "In our tests on 44 magnetic insulators of 3d metals, HSE06 missed the measured gap, mostly an edge of absorption, by 0.7 eV on average, and was usually too wide."}, "notes": ["Excitations within a partly filled d shell can absorb light far below this gap.", "The remaining notes are on the crystal's structure and ground state.", "r²SCAN+U can choose the wrong magnetic order, or give one to a crystal that really has none."], "structure": {"cell": {"a": 8.537, "c": 39.223}, "sites": [["Ca", "18e", 0.4104, 0, 0.25], ["Fe", "6a", 0, 0, 0.25], ["Fe", "6b", 0, 0, 0], ["Se", "36f", 0.0106, 0.2967, 0.803], ["O", "36f", 0.0612, 0.2295, 0.3913], ["O", "36f", 0.0624, 0.2102, 0.0313], ["O", "36f", 0.0968, 0.221, 0.2192]], "relaxed_in": "r²SCAN+U (U = 2.5 eV on Fe)", "starting_structure": "a calculated one from the Materials Project"}, "values": {"band_gap_eV": 3.4, "gap_type": "direct", "valence_top_at": "Γ", "conduction_bottom_at": "Γ", "least_direct_gap_eV": 3.4, "sizes_of_the_largest_moments_within_atomic_spheres_μB": {"Fe": 4.09}}, "ground_state": {"method": "r²SCAN+U", "program": "dft", "energy_above_hull_meV_per_atom": 0, "band_gap_eV": 2.48, "magnetic_order": "ferrimagnetic"}, "notes_on_the_results": {"notes": ["Both edges belong to the spin of the negative moments.", "The remaining notes are on the crystal's structure and ground state.", "Its opposed Fe moments are equal, as in an antiferromagnet, and it counts as ferrimagnetic only because no symmetry relates their sites."]}, "run_times": {"this_property": ["HSE06 single point with band energies (58 atoms, 2×2×2 k-mesh, bands at 2 k-points, spin-polarised): 1.7 min on 32 vCPUs (AMD EPYC)."]}}